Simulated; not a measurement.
{"formula": "U4Re7Si6", "space_group": "Im-3m", "property": "optical response and colour of a metal", "method": {"name": "r²SCAN", "program": "dft", "known_error": "In our tests on 21 metals, its reflectance near 633 nm missed the measured one by 4 percentage points in the median, but by 19 to 28 in copper, TiN and AuAl₂, and in an earlier test by 38 in VN."}, "notes": ["The spectrum is that of independent particles, without local fields or spin–orbit coupling. The free electrons' damping isn't calculated, but taken as 0.1 eV. The transitions between bands are smeared by 0.1 eV, and their lifetimes, which would smooth peaks and dips, are left out.", "A reflectance is a flat surface's at normal incidence, and the colour is that of its mirror reflection in daylight. They and ε are means over polarisations. The film is free-standing and has that mean ε, and the sunlight is AM1.5G. The sphere is far smaller than the wavelength, and a value for a range is a mean over photon energy.", "These are the figures of the magnetic order that is given, and can change much with that order. The plasma energy and colour can be far off if the moments are false. Correlation, which makes the electrons of a narrow f band heavier, is left out, so the real plasma energies are probably lower. r²SCAN misplaces the f levels of uranium, so the transitions from or to them are unreliable.", "The lowest plasmon is taken as the first energy at which ε₁ rises through zero with an ε₂ under 2, or under 5 if that zero is sharp. The strongest peak of energy loss can lie far higher. Over 8 eV ε₁ often grazes zero, so the plasmon can be many eV wide, and another zero could have counted. Its energy hasn't been tested against measurement.", "The remaining notes are on the crystal's structure and ground state.", "A partly filled 5f shell has several states in r²SCAN, and a calculation can end in one that is up to 0.1 eV per atom above the lowest, with another gap and another ranking of the magnetic orders. In our tests, r²SCAN's volumes for metals with moments on uranium ran from 4% too small to 7% too large.", "DFT can miss strong correlation in the 5f bands of uranium, so the real states at the Fermi level may be quite different.", "r²SCAN can give a metal moments that are too large, or that the real one lacks, and can choose the wrong order."], "caution": "The crystal's structure or ground state is in some doubt; see the notes after the results.", "structure": {"cell": {"a": 8.224}, "sites": [["U", "8c", 0.25, 0.25, 0.25], ["Re", "2a", 0, 0, 0], ["Re", "12d", 0.25, 0, 0.5], ["Si", "12e", 0.3115, 0, 0]], "relaxed_in": "r²SCAN", "starting_structure": "a measured one from the Crystallography Open Database"}, "values": {"unscreened_plasma_energy_of_free_electrons_eV": 2.33, "lowest_plasmon_eV": 19.27, "interband_onset_eV": null, "reflectance_percent": {"450 nm": 56, "550 nm": 56, "633 nm": 57, "650 nm": 56}, "permittivity_at_633_nm": {"ε1": 12, "ε2": 32}, "interband_ε2": {"0.5 eV": 25, "0.75 eV": 36, "1 eV": 36, "1.25 eV": 39, "1.5 eV": 40, "2 eV": 32, "3 eV": 19, "5 eV": 12}, "colour_CIELAB": {"L*": 80, "a*": 0, "b*": 1, "C*": 1}, "sunlight_absorbed_by_an_opaque_piece_percent": 42, "daylight_through_a_10_nm_film_percent": 14, "absorption_of_a_small_sphere_in_water_um2_per_um3": {"400 to 700 nm": 9.5, "700 to 1350 nm": 3.0}, "mean_interband_ε2_from_800_to_2500_nm": 37}, "ground_state": {"method": "r²SCAN", "program": "dft", "energy_above_hull_meV_per_atom": 0, "magnetic_order": "ferromagnetic"}, "notes_on_the_results": {"notes": ["The mean ε₁ first rises through zero at 0.37 eV, but with an ε₂ of 49 that is too damped to count as a plasmon. The lowest zero that is sharp, or has little loss, is the plasmon at 19.27 eV.", "Up to 8 eV, the mean ε₂ of the transitions between bands has a local peak of 44 at 1.4 eV. It is already over 1 at 0.3 eV, the lowest energy that is looked at, so no onset is given. A clear window, in which it stays under 1 just above the plasmon, is looked for only where the plasmon lies under 5 eV.", "The absorption of a small sphere of it in water has no strong, clear peak between 0.5 and 5 eV, but rises to 43 μm² per μm³ by 5 eV. The sphere's plasmon needs ε₁ near −3.5 and a small ε₂.", "The remaining notes are on the crystal's structure and ground state.", "The ground state's moments on uranium are the spins alone, without the orbital moments that spin–orbit coupling brings. The real moments on uranium, and their order, may be quite different, and in many such metals they vanish.", "Spin–orbit coupling takes the ground state's density of states at the Fermi level from 0.51 to 0.61 per eV per atom.", "Spin–orbit coupling takes the ground state's largest spin moment from 0.75 to 0.51 μB."]}, "run_times": {"this_property": ["r²SCAN single point with independent-particle optics (17 atoms, 7×7×7 k-mesh, 166 empty bands, spin-polarised): 12 min on 16 vCPUs (AMD EPYC)."]}}